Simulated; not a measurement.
{"material": "RhGe on ZnO(0001)", "family": "contacts to zinc oxide and gallium oxide", "design": {"semiconductor": "ZnO", "face": "(0001)", "contact": "RhGe"}, "name": "RhGe on ZnO(0001)", "semiconductor": "ZnO", "semiconductor_face": "(0001)", "contact": "RhGe", "contact_structure": "MnP type", "contact_space_group": "Pnma", "spin": "none, so any magnetic order is left out", "terminating_element": null, "segregated_element": null, "method": "Periodic cells of alternating semiconductor and contact, each with two interfaces and its own orientation of the contact, which takes the strain. The learned potential PET-MAD chose each cell's endings and arrangement. Our DFT code then relaxed all but the semiconductor's middle in r²SCAN (PAW, 480 eV). A barrier joins r²SCAN's Fermi level to the bulk's HSE06 band edges through the electrostatic potential in that middle, with spin–orbit coupling in the valence edge. It is the named face's, and the interface energy is the mean of that face's and the opposite one's. The interface energy is against the bulk semiconductor and the strained contact, whose strain energy is the learned potential's, at the chemical potentials given, which are in the middle of any range that is left free, and against the pure element for any added atoms. That with no reservoir has each cell at the potentials that favour it least, of those that the two crystals allow. A relaxation has settled once its forces are under 0.12 eV/Å and the next step promises under 0.03 eV, or once they are under 0.35 eV/Å and two steps have gained under 0.03 eV.", "check_against_measurements": {"summary": "This method failed its comparison with measurements on such contacts. Against published electron barriers of 28 contacts on ZnO and β-Ga₂O₃, it was 0.57 eV off (root mean square), and 0.28 eV too low on average. The difference between two contacts was 0.75 eV off, which is worse than the 0.25 eV of predicting none, as it makes barriers vary with the metal far more than measured ones do. Compounds and interface energies are unchecked. That comparison came before the search was made to favour stoichiometric faces, and a rerun of most of its cases was still worse than predicting none. The calculated gaps of ZnO and β-Ga₂O₃ are only 2.50 and 4.19 eV, against a measured 3.35 (as quoted in Allen's thesis, University of Canterbury, 2008) and 4.88 (as quoted by Mock et al., Physical Review B 96, 245205, 2017), so hole barriers are probably too low. So these values are this method's, and aren't known to be a real contact's.", "properties": {}}, "notes": ["on this polar face the barrier is rough, as the potential's slope in the semiconductor's middle is followed in a straight line to the face", "every interface is clean and at 0 K; the search lets the outer 3 to 4 Å of each crystal mix, which for a reactive metal can take up most or all of the contact, as that may be only 11 Å thick", "the search is short and can miss the lowest arrangement, and the barriers have no image lowering or band bending", "the k-mesh is shifted to leave out the zone's centre, so states at a band's very edge aren't sampled; a negative barrier means that the Fermi level lies in the band, and its size is rough", "VASP supplied the band edges' small steps from the k-mesh to the true extrema, and the spin–orbit shift", "in choosing the cells, any more or less O than a stoichiometric face has was priced at whichever end of the semiconductor's range of chemical potentials favours it least", "the search could add or remove outer atoms, so the element that meets the contact needn't be the one that usually ends this face"], "caution": "Some of these results are doubtful; see the notes after them.", "electron_barrier_eV": -0.09, "hole_barrier_eV": 2.59, "hse06_band_gap_eV": 2.5, "interface_energy_J_per_m2": 1.51, "interface_energy_with_no_reservoir_J_per_m2": 1.51, "values_are": "means over the cells", "cells_without_a_result": 0, "barrier_standard_error_eV": 0.32, "barrier_standard_error_is": "from these cells' scatter", "chemical_potentials_against_the_elements_eV": {"Zn": -1.64, "O": -1.64, "Rh": -0.56, "Ge": -0.56}, "cells": [{"contact_face": "(010)", "contact_strains_percent": [0.8, -0.8], "area_angstrom2": 36.3, "formula": "Ge16O36Rh16Zn36", "electron_barrier_eV": -0.41, "hole_barrier_eV": 2.91, "interface_energy_J_per_m2": 1.43, "rough_electron_barrier_at_the_opposite_face_eV": 0.32, "k_mesh": [6, 4, 1], "largest_force_eV_per_angstrom": 0.078, "relaxation_settled": true, "thickest_mixed_layer_angstrom": 0.0, "contact_atoms": 32, "contact_atoms_over_3.6_angstrom_from_the_semiconductors": 23, "structure_from_the_learned_potential": {"lattice_angstrom": [[0.0, 5.61, 0.0], [-6.478, 0.0, 0.0], [-1.765, -1.643, 37.31]], "species": ["Ge", "Ge", "Rh", "Rh", "Rh", "Rh", "Ge", "Ge", "O", "O", "O", "O", "Zn", "Zn", "Zn", "Zn", "O", "O", "O", "O", "Zn", "Zn", "Zn", "Zn", "O", "O", "O", "O", "Zn", "Zn", "Zn", "Zn", "O", "O", "O", "O", "Zn", "Zn", "Zn", "Zn", "O", "O", "O", "O", "Zn", "Zn", "Zn", "Zn", "O", "O", "O", "O", "Zn", "Zn", "Zn", "Zn", "O", "O", "O", "O", "Zn", "Zn", "Zn", "Zn", "Zn", "O", "O", "O", "Zn", "Zn", "O", "Zn", "O", "O", "Zn", "O", "Zn", "Zn", "Zn", "O", "Ge", "Ge", "Rh", "Rh", "Rh", "Rh", "Ge", "Ge", "Ge", "Rh", "Rh", "Ge", "Ge", "Rh", "Rh", "Ge", "Ge", "Rh", "Rh", "Ge", "Ge", "Rh", "Rh", "Ge"], "cartesian_positions_angstrom": [[-4.419, 1.766, -14.28], [-0.432, 4.57, -14.278], [-2.174, 0.726, -14.211], [-2.678, 3.53, -14.214], [-5.344, 3.39, -12.819], [-5.982, 0.585, -12.82], [-1.144, 2.443, -12.664], [-3.708, 5.248, -12.662], [-3.233, 5.56, -10.823], [-1.62, 2.756, -10.825], [-4.88, 2.862, -10.714], [-6.45, 0.057, -10.711], [-3.292, 1.871, -10.201], [-1.563, 4.675, -10.201], [-6.425, 1.878, -10.041], [-4.906, 4.683, -10.041], [-3.237, 1.863, -8.224], [-1.618, 4.668, -8.224], [-0.004, 1.877, -8.1], [-4.851, 4.682, -8.099], [-3.213, 0.009, -7.519], [-1.644, 2.814, -7.52], [-0.021, 5.599, -7.494], [-4.836, 2.794, -7.493], [-3.232, 0.004, -5.556], [-4.852, 2.804, -5.534], [-0.006, -0.001, -5.534], [-1.627, 2.809, -5.556], [-4.854, 4.679, -4.901], [-0.005, 1.874, -4.901], [-1.623, 4.672, -4.892], [-3.236, 1.867, -4.892], [-4.858, 4.675, -2.929], [0.0, 1.87, -2.929], [-1.619, 4.675, -2.929], [-3.239, 1.87, -2.929], [-3.239, 0.0, -2.296], [-4.858, 2.805, -2.296], [0.0, 0.0, -2.296], [-1.619, 2.805, -2.296], [-3.239, 0.0, -0.316], [-4.858, 2.805, -0.316], [0.0, 0.0, -0.316], [-1.619, 2.805, -0.316], [-4.858, 4.675, 0.316], [0.0, 1.87, 0.316], [-1.619, 4.675, 0.316], [-3.239, 1.87, 0.316], [-4.858, 4.675, 2.296], [0.0, 1.87, 2.296], [-1.619, 4.675, 2.296], [-3.239, 1.87, 2.296], [-3.239, 0.0, 2.929], [-4.858, 2.805, 2.929], [0.0, 0.0, 2.929], [-1.619, 2.805, 2.929], [-3.245, -0.006, 4.924], [-4.864, 2.813, 4.926], [0.004, -0.004, 4.917], [-1.621, 2.808, 4.953], [-4.865, 4.677, 5.546], [0.014, 1.853, 5.502], [-1.616, 4.699, 5.51], [-3.261, 1.859, 5.492], [-1.625, 2.8, 7.812], [-4.871, 4.697, 7.531], [-3.256, 1.866, 7.517], [-6.482, 1.844, 7.526], [-3.243, -0.006, 8.149], [-4.877, 2.821, 8.12], [-1.604, 4.685, 7.536], [-6.471, -0.001, 8.237], [-4.89, 2.826, 10.06], [-3.188, 0.001, 10.103], [-1.635, 4.816, 11.001], [-6.496, 0.01, 10.208], [-4.816, 4.634, 10.884], [-3.436, 1.759, 10.935], [-6.295, 1.859, 11.078], [-1.584, 2.805, 11.125], [-2.243, 2.913, 13.025], [-6.087, 0.134, 13.124], [-4.481, 1.923, 13.227], [-3.898, 4.718, 13.23], [-1.238, 4.651, 14.53], [-0.688, 1.863, 14.632], [-2.973, 0.772, 14.758], [-5.407, 3.58, 14.753], [-6.302, 0.143, 16.369], [-4.508, 1.856, 16.389], [-3.882, 4.664, 16.404], [-2.096, 2.984, 16.378], [-2.989, 0.784, 18.034], [-1.238, 4.669, 18.123], [-0.673, 1.86, 18.091], [-5.401, 3.582, 18.04], [-6.233, 0.148, 19.755], [-4.486, 1.866, 19.692], [-3.898, 4.671, 19.69], [-2.146, 2.944, 19.755], [-3.02, 0.76, 21.362], [-1.263, 4.656, 21.452], [-0.64, 1.852, 21.454], [-5.363, 3.566, 21.363]]}, "structure_relaxed_in_r2scan": {"lattice_angstrom": [[0.0, 5.61, 0.0], [-6.478, 0.0, 0.0], [-1.76, -1.632, 37.232]], "species": ["Ge", "Ge", "Rh", "Rh", "Rh", "Rh", "Ge", "Ge", "O", "O", "O", "O", "Zn", "Zn", "Zn", "Zn", "O", "O", "O", "O", "Zn", "Zn", "Zn", "Zn", "O", "O", "O", "O", "Zn", "Zn", "Zn", "Zn", "O", "O", "O", "O", "Zn", "Zn", "Zn", "Zn", "O", "O", "O", "O", "Zn", "Zn", "Zn", "Zn", "O", "O", "O", "O", "Zn", "Zn", "Zn", "Zn", "O", "O", "O", "O", "Zn", "Zn", "Zn", "Zn", "Zn", "O", "O", "O", "Zn", "Zn", "O", "Zn", "O", "O", "Zn", "O", "Zn", "Zn", "Zn", "O", "Ge", "Ge", "Rh", "Rh", "Rh", "Rh", "Ge", "Ge", "Ge", "Rh", "Rh", "Ge", "Ge", "Rh", "Rh", "Ge", "Ge", "Rh", "Rh", "Ge", "Ge", "Rh", "Rh", "Ge"], "cartesian_positions_angstrom": [[-4.429, 1.771, -14.267], [-0.416, 4.576, -14.271], [-2.156, 0.758, -14.226], [-2.689, 3.563, -14.224], [-5.323, 3.396, -12.789], [-6.007, 0.595, -12.789], [-1.154, 2.453, -12.673], [-3.7, 5.255, -12.677], [-3.241, 5.553, -10.817], [-1.616, 2.75, -10.815], [-4.878, 2.849, -10.649], [-6.453, 0.046, -10.648], [-3.284, 1.86, -10.22], [-1.572, 4.668, -10.221], [-6.442, 1.879, -10.036], [-4.892, 4.682, -10.037], [-3.234, 1.857, -8.209], [-1.622, 4.662, -8.209], [-0.007, 1.878, -8.073], [-4.85, 4.682, -8.073], [-3.21, 0.008, -7.528], [-1.647, 2.813, -7.528], [-0.024, 5.597, -7.513], [-4.832, 2.792, -7.512], [-3.231, 0.002, -5.543], [-4.852, 2.801, -5.528], [-0.006, -0.004, -5.528], [-1.627, 2.807, -5.543], [-4.855, 4.677, -4.92], [-0.003, 1.872, -4.92], [-1.621, 4.671, -4.906], [-3.236, 1.867, -4.906], [-4.858, 4.675, -2.929], [0.0, 1.87, -2.929], [-1.619, 4.675, -2.929], [-3.239, 1.87, -2.929], [-3.239, 0.0, -2.296], [-4.858, 2.805, -2.296], [0.0, 0.0, -2.296], [-1.619, 2.805, -2.296], [-3.239, 0.0, -0.316], [-4.858, 2.805, -0.316], [0.0, 0.0, -0.316], [-1.619, 2.805, -0.316], [-4.858, 4.675, 0.316], [0.0, 1.87, 0.316], [-1.619, 4.675, 0.316], [-3.239, 1.87, 0.316], [-4.858, 4.675, 2.296], [0.0, 1.87, 2.296], [-1.619, 4.675, 2.296], [-3.239, 1.87, 2.296], [-3.239, 0.0, 2.929], [-4.858, 2.805, 2.929], [0.0, 0.0, 2.929], [-1.619, 2.805, 2.929], [-3.248, -0.009, 4.908], [-4.868, 2.808, 4.908], [-0.002, -0.006, 4.899], [-1.624, 2.804, 4.931], [-4.87, 4.676, 5.562], [0.011, 1.849, 5.527], [-1.619, 4.698, 5.534], [-3.264, 1.857, 5.514], [-1.632, 2.794, 7.852], [-4.887, 4.688, 7.521], [-3.26, 1.859, 7.51], [-6.496, 1.833, 7.522], [-3.259, -0.017, 8.193], [-4.886, 2.814, 8.166], [-1.616, 4.676, 7.532], [-6.482, -0.011, 8.294], [-4.901, 2.792, 10.078], [-3.22, -0.03, 10.121], [-1.675, 4.799, 11.063], [-6.526, -0.019, 10.236], [-4.859, 4.587, 10.937], [-3.443, 1.719, 10.995], [-6.292, 1.84, 11.154], [-1.591, 2.776, 11.158], [-2.242, 2.936, 13.069], [-6.063, 0.15, 13.176], [-4.502, 1.944, 13.25], [-3.848, 4.75, 13.232], [-1.219, 4.681, 14.584], [-0.673, 1.891, 14.672], [-2.939, 0.813, 14.727], [-5.408, 3.615, 14.731], [-6.254, 0.142, 16.37], [-4.486, 1.884, 16.381], [-3.863, 4.685, 16.368], [-2.106, 2.96, 16.375], [-2.976, 0.82, 18.011], [-1.263, 4.68, 18.084], [-0.621, 1.876, 18.078], [-5.378, 3.631, 18.009], [-6.207, 0.128, 19.693], [-4.491, 1.886, 19.678], [-3.869, 4.691, 19.701], [-2.157, 2.93, 19.69], [-2.983, 0.794, 21.301], [-1.258, 4.653, 21.362], [-0.629, 1.846, 21.36], [-5.386, 3.592, 21.297]]}}, {"contact_face": "(001)", "contact_strains_percent": [-0.8, -2.5], "area_angstrom2": 36.3, "formula": "Ge20O36Rh20Zn36", "electron_barrier_eV": 0.23, "hole_barrier_eV": 2.27, "interface_energy_J_per_m2": 1.6, "rough_electron_barrier_at_the_opposite_face_eV": -0.13, "k_mesh": [6, 6, 1], "largest_force_eV_per_angstrom": 0.078, "relaxation_settled": true, "thickest_mixed_layer_angstrom": 0.0, "contact_atoms": 40, "contact_atoms_over_3.6_angstrom_from_the_semiconductors": 30, "structure_from_the_learned_potential": {"lattice_angstrom": [[6.478, 0.0, 0.0], [-3.239, 5.61, 0.0], [-2.354, -1.377, 40.081]], "species": ["Ge", "Ge", "Ge", "Ge", "Rh", "Rh", "Rh", "Rh", "Ge", "Ge", "O", "O", "O", "O", "Zn", "Zn", "Zn", "Zn", "O", "O", "O", "O", "Zn", "Zn", "Zn", "Zn", "O", "O", "O", "O", "Zn", "Zn", "Zn", "Zn", "O", "O", "O", "O", "Zn", "Zn", "Zn", "Zn", "O", "O", "O", "O", "Zn", "Zn", "Zn", "Zn", "O", "O", "O", "O", "Zn", "Zn", "Zn", "Zn", "O", "O", "O", "O", "Zn", "Zn", "Zn", "Zn", "Zn", "Zn", "O", "O", "O", "O", "Zn", "Zn", "Zn", "Zn", "O", "O", "O", "O", "Zn", "Zn", "Ge", "Ge", "Rh", "Rh", "Rh", "Rh", "Ge", "Ge", "Ge", "Ge", "Rh", "Rh", "Rh", "Rh", "Ge", "Ge", "Ge", "Ge", "Rh", "Rh", "Rh", "Rh", "Ge", "Ge", "Ge", "Ge", "Rh", "Rh", "Rh", "Rh"], "cartesian_positions_angstrom": [[-0.141, 3.656, -15.483], [1.478, 0.851, -15.483], [5.313, 1.193, -14.681], [3.693, 3.998, -14.681], [1.406, 4.547, -13.896], [3.026, 1.742, -13.896], [-1.04, 3.136, -13.105], [0.579, 0.331, -13.105], [1.304, 2.618, -12.502], [-0.315, 5.423, -12.502], [-1.586, 2.822, -10.842], [0.034, 0.017, -10.842], [1.599, 2.792, -10.667], [-0.02, 5.597, -10.667], [1.706, 4.724, -10.153], [3.325, 1.919, -10.153], [-0.102, 1.808, -10.084], [-1.722, 4.612, -10.084], [3.252, 1.877, -8.187], [1.632, 4.682, -8.187], [-0.008, 1.866, -8.135], [-1.627, 4.671, -8.135], [0.006, 5.612, -7.533], [1.625, 2.808, -7.533], [4.855, 2.803, -7.479], [3.236, 5.608, -7.479], [-0.002, 0.001, -5.526], [4.856, 2.806, -5.526], [0.002, 5.613, -5.562], [1.621, 2.808, -5.562], [1.613, 4.672, -4.897], [3.232, 1.867, -4.897], [-1.613, 4.679, -4.895], [0.006, 1.874, -4.895], [1.619, 4.675, -2.929], [3.239, 1.87, -2.929], [-1.619, 4.675, -2.929], [0.0, 1.87, -2.929], [0.0, 0.0, -2.296], [4.858, 2.805, -2.296], [0.0, 5.61, -2.296], [1.619, 2.805, -2.296], [0.0, 0.0, -0.316], [4.858, 2.805, -0.316], [0.0, 5.61, -0.316], [1.619, 2.805, -0.316], [1.619, 4.675, 0.316], [3.239, 1.87, 0.316], [-1.619, 4.675, 0.316], [0.0, 1.87, 0.316], [1.619, 4.675, 2.296], [3.239, 1.87, 2.296], [-1.619, 4.675, 2.296], [0.0, 1.87, 2.296], [0.0, 0.0, 2.929], [4.858, 2.805, 2.929], [0.0, 5.61, 2.929], [1.619, 2.805, 2.929], [0.002, 0.002, 4.924], [4.86, 2.806, 4.924], [0.005, 5.613, 4.909], [1.624, 2.808, 4.91], [1.615, 4.672, 5.522], [3.234, 1.867, 5.522], [-1.609, 4.681, 5.516], [0.01, 1.876, 5.518], [1.639, 2.816, 8.167], [3.259, 0.011, 8.167], [0.027, 1.885, 7.519], [-1.592, 4.691, 7.517], [1.607, 4.668, 7.517], [3.227, 1.862, 7.517], [-0.003, -0.003, 8.04], [-1.623, 2.804, 8.041], [1.705, 4.723, 10.931], [3.324, 1.92, 10.931], [3.216, 5.594, 10.027], [4.833, 2.792, 10.028], [0.039, 5.634, 10.179], [1.657, 2.829, 10.178], [-1.706, 4.625, 10.705], [-0.09, 1.818, 10.696], [-0.385, 5.371, 12.653], [1.224, 2.56, 12.64], [-1.054, 3.116, 13.225], [0.569, 0.306, 13.225], [3.059, 1.762, 13.831], [1.449, 4.549, 13.831], [3.745, 4.014, 14.786], [5.36, 1.207, 14.778], [-0.04, 3.699, 15.584], [1.579, 0.896, 15.584], [3.866, 0.347, 16.486], [2.247, 3.152, 16.489], [-1.802, 4.553, 17.084], [-0.183, 1.748, 17.083], [3.993, 2.289, 18.034], [2.374, 5.094, 18.034], [-0.313, 5.409, 18.844], [1.306, 2.604, 18.844], [-0.987, 3.149, 19.759], [0.633, 0.345, 19.759], [3.062, 1.75, 20.372], [1.442, 4.555, 20.373], [3.738, 4.008, 21.307], [5.358, 1.203, 21.307], [-0.046, 3.691, 22.11], [1.573, 0.886, 22.11], [3.869, 0.344, 23.07], [2.25, 3.149, 23.07], [-1.796, 4.552, 23.614], [-0.176, 1.747, 23.614]]}, "structure_relaxed_in_r2scan": {"lattice_angstrom": [[6.478, 0.0, 0.0], [-3.239, 5.61, 0.0], [-2.371, -1.4, 40.169]], "species": ["Ge", "Ge", "Ge", "Ge", "Rh", "Rh", "Rh", "Rh", "Ge", "Ge", "O", "O", "O", "O", "Zn", "Zn", "Zn", "Zn", "O", "O", "O", "O", "Zn", "Zn", "Zn", "Zn", "O", "O", "O", "O", "Zn", "Zn", "Zn", "Zn", "O", "O", "O", "O", "Zn", "Zn", "Zn", "Zn", "O", "O", "O", "O", "Zn", "Zn", "Zn", "Zn", "O", "O", "O", "O", "Zn", "Zn", "Zn", "Zn", "O", "O", "O", "O", "Zn", "Zn", "Zn", "Zn", "Zn", "Zn", "O", "O", "O", "O", "Zn", "Zn", "Zn", "Zn", "O", "O", "O", "O", "Zn", "Zn", "Ge", "Ge", "Rh", "Rh", "Rh", "Rh", "Ge", "Ge", "Ge", "Ge", "Rh", "Rh", "Rh", "Rh", "Ge", "Ge", "Ge", "Ge", "Rh", "Rh", "Rh", "Rh", "Ge", "Ge", "Ge", "Ge", "Rh", "Rh", "Rh", "Rh"], "cartesian_positions_angstrom": [[-0.105, 3.703, -15.537], [1.515, 0.898, -15.537], [5.351, 1.216, -14.752], [3.732, 4.021, -14.752], [1.455, 4.568, -13.886], [3.075, 1.763, -13.886], [-1.01, 3.149, -13.11], [0.609, 0.344, -13.11], [1.309, 2.62, -12.515], [-0.31, 5.424, -12.515], [-1.591, 2.818, -10.784], [0.028, 0.014, -10.784], [1.584, 2.784, -10.678], [-0.035, 5.589, -10.678], [1.688, 4.716, -10.162], [3.308, 1.911, -10.162], [-0.104, 1.808, -10.063], [-1.723, 4.613, -10.063], [3.241, 1.87, -8.181], [1.621, 4.675, -8.181], [-0.009, 1.863, -8.104], [-1.629, 4.668, -8.104], [0.004, 5.61, -7.528], [1.623, 2.805, -7.528], [4.846, 2.796, -7.482], [3.227, 5.601, -7.482], [-0.006, -0.002, -5.519], [4.852, 2.803, -5.519], [-0.0, 5.611, -5.551], [1.619, 2.806, -5.551], [1.61, 4.672, -4.899], [3.229, 1.867, -4.899], [-1.618, 4.678, -4.901], [0.002, 1.873, -4.901], [1.619, 4.675, -2.929], [3.239, 1.87, -2.929], [-1.619, 4.675, -2.929], [0.0, 1.87, -2.929], [0.0, 0.0, -2.296], [4.858, 2.805, -2.296], [0.0, 5.61, -2.296], [1.619, 2.805, -2.296], [0.0, 0.0, -0.316], [4.858, 2.805, -0.316], [0.0, 5.61, -0.316], [1.619, 2.805, -0.316], [1.619, 4.675, 0.316], [3.239, 1.87, 0.316], [-1.619, 4.675, 0.316], [0.0, 1.87, 0.316], [1.619, 4.675, 2.296], [3.239, 1.87, 2.296], [-1.619, 4.675, 2.296], [0.0, 1.87, 2.296], [0.0, 0.0, 2.929], [4.858, 2.805, 2.929], [0.0, 5.61, 2.929], [1.619, 2.805, 2.929], [0.002, 0.001, 4.909], [4.86, 2.806, 4.909], [0.003, 5.611, 4.895], [1.622, 2.806, 4.895], [1.614, 4.672, 5.523], [3.234, 1.866, 5.523], [-1.61, 4.68, 5.529], [0.01, 1.875, 5.529], [1.646, 2.811, 8.176], [3.265, 0.006, 8.178], [0.027, 1.88, 7.508], [-1.592, 4.685, 7.508], [1.61, 4.662, 7.493], [3.23, 1.856, 7.493], [-0.005, -0.01, 8.063], [-1.625, 2.796, 8.063], [1.705, 4.71, 10.946], [3.323, 1.906, 10.946], [3.213, 5.592, 10.032], [4.832, 2.788, 10.032], [0.065, 5.634, 10.158], [1.685, 2.83, 10.155], [-1.7, 4.627, 10.705], [-0.08, 1.823, 10.699], [-0.417, 5.353, 12.646], [1.195, 2.543, 12.644], [-1.072, 3.106, 13.281], [0.551, 0.295, 13.281], [3.054, 1.747, 13.82], [1.438, 4.544, 13.82], [3.749, 4.018, 14.821], [5.368, 1.213, 14.816], [-0.058, 3.693, 15.602], [1.561, 0.888, 15.602], [3.866, 0.352, 16.54], [2.246, 3.157, 16.541], [-1.799, 4.558, 17.138], [-0.18, 1.753, 17.137], [3.995, 2.292, 18.085], [2.375, 5.097, 18.085], [-0.291, 5.419, 18.882], [1.328, 2.614, 18.882], [-0.968, 3.154, 19.813], [0.652, 0.35, 19.813], [3.079, 1.751, 20.432], [1.459, 4.556, 20.432], [3.753, 4.013, 21.356], [5.373, 1.208, 21.356], [-0.062, 3.699, 22.148], [1.558, 0.894, 22.148], [3.853, 0.347, 23.115], [2.233, 3.152, 23.115], [-1.81, 4.571, 23.687], [-0.191, 1.767, 23.687]]}}], "notes_on_the_results": {"notes": ["at electron barriers under 0.37 eV the Fermi level is inside r²SCAN's own conduction band, whose electrons may hold the barrier up", "the learned potential has this contact's own cell up to 4% from r²SCAN's, so its choice of cells, and the strain energy that the interface energy rests on, are less sure"]}, "run_times": ["structure search with the learned potential PET-MAD, 2 runs (104 to 112 atoms): 330 to 478 s each on 16 vCPUs (AMD EPYC, Intel Xeon).", "r²SCAN relaxation in our DFT code, 2 runs (104 to 112 atoms): 75 to 93 s each on 16 vCPUs (AMD EPYC, Intel Xeon).", "r²SCAN single point in our DFT code (104 atoms): 475 s on 16 vCPUs (Intel Xeon).", "r²SCAN single point in our DFT code (112 atoms): 578 s on 16 vCPUs (Intel Xeon)."]}